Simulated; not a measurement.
{"formula": "Gd3GaN", "space_group": "Pm-3m", "property": "optical response and colour of a metal", "method": {"name": "r²SCAN", "program": "dft", "known_error": "In our tests on 21 metals, its reflectance near 633 nm missed the measured one by 4 percentage points in the median, but by 19 to 28 in copper, TiN and AuAl₂, and in an earlier test by 38 in VN."}, "notes": ["The spectrum is that of independent particles, without local fields or spin–orbit coupling. The free electrons' damping isn't calculated, but taken as 0.1 eV. The transitions between bands are smeared by 0.1 eV, and their lifetimes, which would smooth peaks and dips, are left out.", "A reflectance is a flat surface's at normal incidence, and the colour is that of its mirror reflection in daylight. They and ε are means over polarisations. The film is free-standing and has that mean ε, and the sunlight is AM1.5G. The sphere is far smaller than the wavelength, and a value for a range is a mean over photon energy.", "These are the figures of the magnetic order that is given, and can change much with that order. The plasma energy and colour can be far off if the moments are false. r²SCAN misplaces the f levels of Gd, so the transitions from or to them are unreliable.", "The lowest plasmon is taken as the first energy at which ε₁ rises through zero with an ε₂ under 2, or under 5 if that zero is sharp. The strongest peak of energy loss can lie far higher. Over 8 eV ε₁ often grazes zero, so the plasmon can be many eV wide, and another zero could have counted. Its energy hasn't been tested against measurement.", "The remaining notes are on the crystal's structure and ground state.", "r²SCAN can choose the wrong magnetic order in a metal."], "caution": "The crystal's structure or ground state is in some doubt; see the notes after the results.", "structure": {"cell": {"a": 4.803}, "sites": [["Gd", "3c", 0, 0.5, 0.5], ["Ga", "1a", 0, 0, 0], ["N", "1b", 0.5, 0.5, 0.5]], "relaxed_in": "r²SCAN", "starting_structure": "a calculated one, made by putting other elements into a structure from the Materials Project or the Crystallography Open Database and relaxing it with the learned potential PET-OMat"}, "values": {"unscreened_plasma_energy_of_free_electrons_eV": 2.9, "lowest_plasmon_eV": 13.31, "interband_onset_eV": 0.42, "reflectance_percent": {"450 nm": 45, "550 nm": 53, "633 nm": 51, "650 nm": 51}, "permittivity_at_633_nm": {"ε1": 8.6, "ε2": 22}, "interband_ε2": {"0.5 eV": 2.7, "0.75 eV": 10, "1 eV": 14, "1.25 eV": 17, "1.5 eV": 18, "2 eV": 22, "3 eV": 12, "5 eV": 7.5}, "colour_CIELAB": {"L*": 78, "a*": -6, "b*": 5, "C*": 8}, "sunlight_absorbed_by_an_opaque_piece_percent": 52, "daylight_through_a_10_nm_film_percent": 21, "absorption_of_a_small_sphere_in_water_um2_per_um3": {"400 to 700 nm": 16, "700 to 1350 nm": 4.1}, "mean_interband_ε2_from_800_to_2500_nm": 13}, "ground_state": {"method": "r²SCAN", "program": "dft", "energy_above_hull_meV_per_atom": 0, "magnetic_order": "ferromagnetic", "kind_of_order_is_decided_in_this_method": false}, "notes_on_the_results": {"notes": ["The mean ε₁ first rises through zero at 0.54 eV, but with an ε₂ of 9.3 that is too damped to count as a plasmon. The lowest zero that is sharp, or has little loss, is the plasmon at 13.31 eV.", "Up to 8 eV, the mean ε₂ of the transitions between bands has local peaks of 22 at 2.2 eV and 10 at 3.8 eV. It first reaches 1 at 0.42 eV. A clear window, in which it stays under 1 just above the plasmon, is looked for only where the plasmon lies under 5 eV.", "Between 0.5 and 5 eV, a small sphere of it in water absorbs with its most prominent peak at 3.35 eV, where its cross-section for each volume is 41 μm² per μm³ and ε is −0.72 + 7.7i. By 5 eV that cross-section has risen further, to 62. The sphere's plasmon needs ε₁ near −3.5 and a small ε₂.", "The remaining notes are on the crystal's structure and ground state.", "The magnetic order is undecided, since the lowest states are too close to rank with confidence."]}, "run_times": {"this_property": ["r²SCAN single point with independent-particle optics (5 atoms, 1,024 k-points, 116 bands, k·p interpolation between the k-points, spin-polarised): 42 s on 4 vCPUs (AMD EPYC)."]}}